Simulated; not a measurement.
{"formula": "HgIn2Te4", "space_group": "I-42m", "property": "relaxed structure and ground state", "method": {"name": "optB88-vdW", "program": "VASP 6.6.1", "in_general": "The crystal is relaxed with density functional theory in VASP, a plane-wave PAW code, using optB88-vdW, a nonlocal van der Waals functional, with spin. DFT starts from a learned potential's guess (PET-MAD or PET-OMat) where that lies near the starting structure, and from the starting structure too where the guess goes far. A few collinear magnetic orders are tried wherever a moment survives, and the relaxation keeps the starting symmetry unless such an order lowers it. All this is at 0 K, for perfectly ordered crystals, without zero-point energy, spin–orbit coupling or a Hubbard U. VASP gives the energies, forces and stresses, and our own optimiser moves the atoms and the cell, with the stress corrected for the finite cutoff.", "caveats": ["Spin–orbit coupling, which is left out, may narrow or close this gap. In our tests on 257 tellurides, pooled over methods from PBE and r²SCAN to hybrids and G₀W₀, it took 0.2 eV off the gap in the median, and up to 0.6.", "Two orderings of Hg and In have been reported. This is the one in I-42m, and the one in I-4 is calculated apart."]}, "structure": {"cell": {"a": 6.283, "c": 12.778}, "sites": [["Hg", "2a", 0, 0, 0], ["In", "4d", 0, 0.5, 0.25], ["Te", "8i", 0.2831, 0.2831, 0.1119]], "relaxed_in": "optB88-vdW", "starting_structure": "a guess, made by ordering Hg and In as in a defect stannite, in the cell of an entry of the Crystallography Open Database", "before_relaxation": {"space_group": "I-42m", "cell": {"a": 6.186, "c": 12.37}, "sites": [["Hg", "2a", 0, 0, 0], ["In", "4d", 0, 0.5, 0.25], ["Te", "8i", 0.273, 0.273, 0.113]]}}, "values": {"volume_Å3_per_atom": 36.03, "density_g_per_cm3": 6.19, "formation_energy_eV_per_atom": -0.258, "band_gap_eV": 0.29, "least_direct_gap_eV": 0.29, "magnetic_order": "none"}, "notes_on_the_results": {"notes": ["Relaxed HgIn₂Te₄: space group I-42m, 7 atoms in the primitive cell, 36.03 Å³ per atom, 6.19 g/cm³", "Neighbours: Hg has 4 Te at 2.89 Å [HgTe₄ tetrahedron, angles 104 to 121°]. In has 4 Te at 2.85 Å [InTe₄ tetrahedron, angles 104 to 113°]. Te has 2 In at 2.85 Å and 1 Hg at 2.89 Å.", "Formation energy: −0.258 eV per atom, from β-Hg (space group I4/mmm; optB88-vdW puts this form 26 meV per atom lower than α-Hg), tetragonal In (space group I4/mmm) and trigonal Te (space group P3_121).", "Magnetism: no moments survive from a start with parallel spins.", "Band gap (optB88-vdW): 0.29 eV, direct, at Γ. Spin–orbit coupling, which is left out, may narrow or close this gap. In our tests on 257 tellurides, pooled over methods from PBE and r²SCAN to hybrids and G₀W₀, it took 0.2 eV off the gap in the median, and up to 0.6."]}, "run_times": {"this_calculation": ["The learned potential PET-MAD, first guess at the structure, which DFT may not use (7 atoms): 16 s on 4 vCPUs (AMD EPYC).", "VASP, optB88-vdW single point, 2 runs (7 atoms): 38 s (16 k-points, spin-polarised, light settings) and 39 s (128 k-points) on 16 vCPUs (AMD EPYC).", "The learned potential PET-OMat, finite-difference Hessian to precondition DFT's relaxation, 2 runs (7 atoms): 11 to 12 s each on 4 vCPUs (AMD EPYC).", "VASP, optB88-vdW relaxation, 2 runs (7 atoms): 86 s (75 k-points, 3 steps) and 1.8 min (36 k-points, 4 steps) on 16 vCPUs (AMD EPYC).", "VASP, optB88-vdW single point with band energies (7 atoms, 75 k-points, bands at 96 k-points): 1.9 min on 16 vCPUs (AMD EPYC).", "Together these used 1.8 vCPU-hours."]}}